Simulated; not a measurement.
{"series": "The resistivity of foreign atoms on the Si site of Cr3Si", "what_changes": "the foreign element", "about": "These values are gathered from the members' own records, and the series may have further members that aren't given here. A pair of members is compared in the methods that have both. The methods disagree on it if two put it in opposite orders, each by more than any stated margin, and it's otherwise too close to tell if one is within that margin. Signs are counted likewise. A percentage is null where the mean size is within the margin. Agreement between methods doesn't show that they're right.", "quantities": [{"quantity": "the added resistivity in the dilute limit, in µΩ·cm per at.%, as a mean over directions", "methods_and_checks": ["The cold residual resistivity of a lone relaxed defect, by plane-wave PAW DFT, with no spin–orbit coupling. This method passed its lab check on elemental metals. The main method differed from the measured residual resistivities of 67 solutes and vacancies, in 12 elemental metals, by 30% on average, where our limit for passing is 35%. The 6 vacancies were off by a factor of 1.6 on average (5 too high), and the 12 solutes in cobalt by a factor of 1.6 on average (11 too low). The worst was a magnetic solute, too low by a factor of 4.9 in r²SCAN, but within a quarter in three other functionals. The main method differed from 6 less certain values, among them Ru's only two, by a factor of 2.3 on average. We found no measurement for Rh, Ir or a compound."], "members": [{"member": "C"}, {"member": "N bound to a vacancy on the Si site"}, {"member": "O bound to a vacancy on the Si site"}, {"member": "Cl"}]}]}